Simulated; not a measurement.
{"material": "amorphous AlTaO₄ on Si₃Ge", "family": "amorphous insulators on silicon, germanium and other cubic channels", "design": {"channel": "Si3Ge", "host": "Al", "guest": "Ta", "share": 0.5, "nitrogen": 0}, "what": "one periodic stack of amorphous AlTaO₄ and Si₃Ge(001), with two interfaces", "formula": "Al20Ta20Ge24O96Si64", "method": "A stack is periodic, with two abrupt interfaces on Si₃Ge(001), and has no native oxide, interlayer, hydrogen or fixed charge. The insulator has just enough extra anions to take the electrons of the faces' cut bonds. The channel is an unstrained, ordered cell of eight atoms, and not a random alloy. The insulator was melted and quenched between the faces by the learned potential PET-MAD, with every mass set to 25 u, under restraints that keep the channel whole, its back bonds free of anions, the anions apart and the film unpolarised. Then r²SCAN relaxed it for up to about eight steps at one k-point, with the channel's inner planes held, and lined up the two sides by the potentials at their atoms. The insulator's edges are medians over 6 cells of the glass alone, which PET-MAD quenched and r²SCAN relaxed. They are from PBE0 with 1/ε∞ of exact exchange, in one snapshot of PET-MAD's zero-point and 300 K vibrations. The channel's edges are HSE06's at r²SCAN's lattice, with the valence edge raised as spin–orbit coupling raises r²SCAN's. The code is our DFT code, but for the channel's lattice and spin–orbit shift and the glass's ε∞, which are VASP's.", "check_against_measurements": {"summary": "This method failed its check, against internal photoemission from one group on 12 channels and photoemission from seven groups on silicon. Between channels, a change in the insulator's conduction edge over the channel's valence edge was 0.68 eV off (root mean square), where 0.5 was allowed and predicting no change gives 0.70. A change of insulator was 0.69 eV off for electrons, against 0.64, and 0.87 for holes, against 0.92. Without silica, both were about twice as far off as predicting no change. Against internal photoemission, the conduction edges of insulators other than silica lay 0.5 eV too low on silicon, on average, and 0.5 eV too high on germanium. Barriers for holes were 0.7 eV too high on average, and Al₂O₃'s and HfO₂'s on silicon 0.9 to 2.3 eV too high. Nine of the alloy channels weren't compared, SiGe among them. The channel's gap, which the barrier for electrons subtracts, is unchecked, as are the density, the permittivity and the bonds.", "properties": {}}, "caveats": ["The potential feels no long-range field, and it sets where the ions near the interface end up, and so the interface's dipole. Melting eight pairs again in r²SCAN moved their mean barriers by up to 0.7 eV, and the standard errors leave that out.", "A stack has a gap if r²SCAN gives it over 0.3 eV at its one k-point. The others are averaged in, and the mean is unsound if they are the majority.", "By our own rule, a cell is partly crystallised if its cations' strongest Bragg peak is over half a perfect crystal's. Glassy ones have 0.15 to 0.4 of it, and some lie between.", "The hybrid's gaps of these glasses can miss those of real films by about 2 eV either way. Silica's is 9.9 eV against a measured 8.9 (Afanas'ev and Stesmans, 2000)."], "against_photoemission": "This very pair wasn't compared. In the check's Al₂O₃ on Si, the insulator's conduction edge over the channel's valence edge is 1.37 eV below the median of 4 series of measurements (whose values span 0.6 eV), and the barrier for holes is 1.87 eV above the median of 6 series of measurements (whose values span 1.0 eV). In the check's Al₂Hf₂O₇ on Si, the insulator's conduction edge over the channel's valence edge is 0.76 eV below one group's measured value, and the barrier for holes is 1.77 eV above one group's measured value. In the check's AlLaO₃ on Si, the insulator's conduction edge over the channel's valence edge is within 0.1 eV of one group's measured value, and the barrier for holes is 0.36 eV above what follows from that group's gap of the insulator. In the check's Ta₂O₅ on Si, the barrier for holes is 0.53 eV above one group's measured value. This design may miss by another amount.", "this_stack": {"electron_barrier_ev": 0.504, "hole_barrier_ev": 4.942, "r2scan_gap_at_one_k_point_ev": 0.353}, "mean_of_all_stacks": {"electron_barrier_ev": 1.028, "hole_barrier_ev": 4.418, "percent_with_a_gap": 90.0}, "partly_crystallised": false, "strongest_bragg_peak_of_the_cations": 0.218, "mean_atom_of_the_channel_faces": {"bonds_to_insulator_anions": 2.062, "bonds_to_insulator_cations": 0.0, "bonds_along_the_face": 0.0, "share_with_under_four_bonds": 0.0}, "largest_force_left_ev_angstrom": 0.235, "quench_ps": 13.8, "structure_from_learned_potential": {"lattice_angstrom": [[10.99, 0.0, 0.0], [0.0, 10.99, 0.0], [0.0, 0.0, 31.588]], "sites_fractional": [["Si", 0.0243, 0.0378, 0.4334], ["Si", 0.2397, 0.2319, 0.4313], ["Si", 0.9722, 0.477, 0.438], ["Si", 0.2703, 0.7768, 0.4348], ["Si", 0.4684, 0.9843, 0.4295], ["Si", 0.7724, 0.2627, 0.4411], ["Si", 0.5235, 0.5321, 0.4319], ["Si", 0.7382, 0.7287, 0.4426], ["Ge", 0.1214, 0.3778, 0.3937], ["Si", 0.371, 0.1247, 0.3861], ["Ge", 0.1194, 0.8769, 0.3936], ["Si", 0.378, 0.6359, 0.391], ["Ge", 0.6258, 0.3695, 0.3959], ["Si", 0.8774, 0.1361, 0.3918], ["Ge", 0.6295, 0.8727, 0.3964], ["Si", 0.8749, 0.626, 0.3951], ["Si", 0.0018, 0.2531, 0.3474], ["Ge", 0.2446, 0.997, 0.3458], ["Si", 0.9973, 0.7481, 0.3499], ["Ge", 0.2515, 0.5036, 0.3493], ["Si", 0.5022, 0.2518, 0.3482], ["Ge", 0.7518, 0.002, 0.3502], ["Si", 0.5049, 0.7547, 0.3479], ["Ge", 0.7501, 0.4999, 0.3495], ["Si", 0.1236, 0.1264, 0.3044], ["Si", 0.3764, 0.3736, 0.3044], ["Si", 0.1236, 0.6264, 0.3044], ["Si", 0.3764, 0.8736, 0.3044], ["Si", 0.6236, 0.1264, 0.3044], ["Si", 0.8764, 0.3736, 0.3044], ["Si", 0.6236, 0.6264, 0.3044], ["Si", 0.8764, 0.8736, 0.3044], ["Si", 0.9986, 0.0014, 0.2619], ["Si", 0.2514, 0.2486, 0.2619], ["Si", 0.9986, 0.5014, 0.2619], ["Si", 0.2514, 0.7486, 0.2619], ["Si", 0.4986, 0.0014, 0.2619], ["Si", 0.7514, 0.2486, 0.2619], ["Si", 0.4986, 0.5014, 0.2619], ["Si", 0.7514, 0.7486, 0.2619], ["Ge", 0.1236, 0.3736, 0.2184], ["Si", 0.3764, 0.1264, 0.2184], ["Ge", 0.1236, 0.8736, 0.2184], ["Si", 0.3764, 0.6264, 0.2184], ["Ge", 0.6236, 0.3736, 0.2184], ["Si", 0.8764, 0.1264, 0.2184], ["Ge", 0.6236, 0.8736, 0.2184], ["Si", 0.8764, 0.6264, 0.2184], ["Si", 0.9986, 0.2486, 0.174], ["Ge", 0.2514, 0.0014, 0.174], ["Si", 0.9986, 0.7486, 0.174], ["Ge", 0.2514, 0.5014, 0.174], ["Si", 0.4986, 0.2486, 0.174], ["Ge", 0.7514, 0.0014, 0.174], ["Si", 0.4986, 0.7486, 0.174], ["Ge", 0.7514, 0.5014, 0.174], ["Si", 0.1236, 0.1264, 0.1305], ["Si", 0.3764, 0.3736, 0.1305], ["Si", 0.1236, 0.6264, 0.1305], ["Si", 0.3764, 0.8736, 0.1305], ["Si", 0.6236, 0.1264, 0.1305], ["Si", 0.8764, 0.3736, 0.1305], ["Si", 0.6236, 0.6264, 0.1305], ["Si", 0.8764, 0.8736, 0.1305], ["Si", 0.999, 0.002, 0.0882], ["Si", 0.2547, 0.2476, 0.0858], ["Si", 0.0017, 0.4991, 0.085], ["Si", 0.2493, 0.7546, 0.088], ["Si", 0.4973, 0.9978, 0.0879], ["Si", 0.7505, 0.2541, 0.0873], ["Si", 0.5034, 0.4971, 0.0885], ["Si", 0.7604, 0.7454, 0.0865], ["Ge", 0.1297, 0.3718, 0.0401], ["Si", 0.3719, 0.1133, 0.0418], ["Ge", 0.1038, 0.8599, 0.0443], ["Si", 0.3928, 0.6384, 0.0495], ["Ge", 0.618, 0.3676, 0.041], ["Si", 0.8881, 0.1418, 0.0459], ["Ge", 0.6254, 0.8687, 0.0465], ["Si", 0.8943, 0.6344, 0.0381], ["Si", 0.0214, 0.2341, 0.9939], ["Ge", 0.2131, 0.0036, 0.998], ["Si", 0.0398, 0.6771, 0.9792], ["Ge", 0.263, 0.5265, 0.0056], ["Si", 0.5238, 0.2044, 0.9994], ["Ge", 0.7437, 0.0191, 0.0102], ["Si", 0.5223, 0.7353, 0.9994], ["Ge", 0.7286, 0.5246, 0.9994], ["Ta", 0.6493, 0.5226, 0.5886], ["Ta", 0.8624, 0.1904, 0.6698], ["Al", 0.7825, 0.7185, 0.8497], ["O", 0.7384, 0.2987, 0.8857], ["Ta", 0.0183, 0.0944, 0.5318], ["O", 0.7267, 0.1348, 0.5655], ["O", 0.83, 0.2895, 0.6242], ["O", 0.4564, 0.6884, 0.8125], ["O", 0.7906, 0.0535, 0.6467], ["O", 0.8035, 0.7923, 0.8974], ["O", 0.0745, 0.2091, 0.7602], ["O", 0.948, 0.2455, 0.5413], ["O", 0.635, 0.2538, 0.7111], ["Al", 0.7634, 0.7629, 0.6364], ["Al", 0.365, 0.3962, 0.6054], ["Al", 0.5646, 0.6766, 0.7081], ["Ta", 0.3021, 0.6494, 0.8398], ["O", 0.7783, 0.7599, 0.4903], ["O", 0.757, 0.8544, 0.5893], ["O", 0.254, 0.332, 0.8957], ["Ta", 0.8117, 0.1722, 0.8602], ["O", 0.2934, 0.951, 0.6787], ["Ta", 0.5657, 0.8436, 0.7805], ["O", 0.763, 0.2205, 0.7967], ["Ta", 0.5015, 0.0705, 0.849], ["O", 0.4569, 0.9516, 0.8063], ["O", 0.8291, 0.1166, 0.73], ["O", 0.5376, 0.2804, 0.518], ["Ta", 0.0435, 0.8453, 0.8136], ["O", 0.0693, 0.7032, 0.641], ["O", 0.1789, 0.7314, 0.8108], ["O", 0.931, 0.8315, 0.7561], ["O", 0.025, 0.1638, 0.6619], ["O", 0.5111, 0.0719, 0.4671], ["Al", 0.7086, 0.4618, 0.8909], ["Ta", 0.5303, 0.3804, 0.6887], ["Ta", 0.0038, 0.4667, 0.7059], ["O", 0.1333, 0.1356, 0.4464], ["O", 0.6283, 0.4478, 0.6452], ["O", 0.6729, 0.9738, 0.7572], ["O", 0.5472, 0.4474, 0.8986], ["O", 0.9718, 0.0105, 0.4816], ["Ta", 0.4083, 0.3712, 0.9193], ["O", 0.3503, 0.4802, 0.9588], ["O", 0.184, 0.6624, 0.989], ["O", 0.4131, 0.3258, 0.6518], ["O", 0.4946, 0.5359, 0.7086], ["O", 0.3188, 0.7387, 0.8876], ["Ta", 0.9242, 0.2775, 0.7799], ["O", 0.8201, 0.9481, 0.9671], ["O", 0.401, 0.3398, 0.7426], ["O", 0.4629, 0.4945, 0.4767], ["O", 0.0187, 0.8008, 0.9512], ["Al", 0.8377, 0.9682, 0.7549], ["Ta", 0.4019, 0.3737, 0.5134], ["O", 0.8714, 0.3734, 0.4521], ["O", 0.3702, 0.8823, 0.4468], ["O", 0.575, 0.4347, 0.7956], ["O", 0.6682, 0.0656, 0.8542], ["O", 0.637, 0.7293, 0.6649], ["O", 0.9393, 0.0193, 0.7949], ["O", 0.4609, 0.2463, 0.9543], ["O", 0.6932, 0.5844, 0.8495], ["O", 0.208, 0.7225, 0.4773], ["Ta", 0.148, 0.61, 0.5193], ["O", 0.1384, 0.5229, 0.8449], ["O", 0.003, 0.4704, 0.6485], ["O", 0.4419, 0.976, 0.8915], ["O", 0.9592, 0.2492, 0.8377], ["O", 0.1624, 0.9555, 0.7931], ["Ta", 0.5924, 0.1017, 0.5194], ["Ta", 0.2293, 0.6679, 0.6174], ["O", 0.2584, 0.4911, 0.5233], ["O", 0.2558, 0.5043, 0.6183], ["O", 0.9297, 0.6885, 0.8274], ["Al", 0.8097, 0.2755, 0.5686], ["O", 0.768, 0.4789, 0.9449], ["O", 0.0379, 0.5908, 0.5656], ["O", 0.0256, 0.8872, 0.8685], ["O", 0.322, 0.2954, 0.5652], ["O", 0.6365, 0.6767, 0.7599], ["O", 0.2602, 0.2989, 0.8022], ["Al", 0.2245, 0.3893, 0.8467], ["O", 0.9492, 0.0084, 0.5751], ["O", 0.157, 0.4229, 0.7237], ["O", 0.9543, 0.4438, 0.7876], ["O", 0.5326, 0.173, 0.7872], ["O", 0.966, 0.6261, 0.7183], ["O", 0.0364, 0.5389, 0.4792], ["O", 0.6422, 0.9399, 0.5235], ["Al", 0.9785, 0.5344, 0.8358], ["O", 0.3109, 0.2839, 0.4732], ["O", 0.8825, 0.8233, 0.6679], ["Al", 0.2358, 0.299, 0.7455], ["O", 0.4491, 0.2354, 0.8583], ["O", 0.241, 0.7194, 0.5623], ["Al", 0.3646, 0.8648, 0.9238], ["O", 0.6312, 0.6258, 0.4447], ["Al", 0.3102, 0.1341, 0.5681], ["O", 0.4616, 0.7995, 0.9596], ["Ta", 0.1876, 0.0789, 0.6706], ["O", 0.2528, 0.1771, 0.7109], ["Al", 0.7958, 0.0097, 0.5933], ["Al", 0.6685, 0.1538, 0.7539], ["O", 0.1836, 0.7582, 0.7153], ["Ta", 0.9104, 0.9006, 0.9205], ["O", 0.3521, 0.7265, 0.6512], ["Al", 0.0762, 0.0493, 0.7617], ["O", 0.8088, 0.6173, 0.6146], ["O", 0.9627, 0.3048, 0.9541], ["O", 0.729, 0.1861, 0.4815], ["O", 0.7401, 0.4164, 0.5574], ["O", 0.8881, 0.0668, 0.8974], ["Ta", 0.4506, 0.3239, 0.8002], ["O", 0.2536, 0.9477, 0.9484], ["O", 0.892, 0.4761, 0.8779], ["O", 0.8906, 0.3368, 0.7165], ["O", 0.4638, 0.7991, 0.7286], ["O", 0.6837, 0.8163, 0.8218], ["O", 0.0107, 0.561, 0.9505], ["Ta", 0.0179, 0.7904, 0.7023], ["Al", 0.3264, 0.8098, 0.6983], ["Al", 0.7009, 0.7987, 0.5377], ["O", 0.4846, 0.4654, 0.5749], ["O", 0.6315, 0.6657, 0.5578], ["O", 0.1081, 0.1218, 0.9796], ["Al", 0.9241, 0.4447, 0.9324], ["O", 0.6347, 0.1173, 0.9843], ["O", 0.0634, 0.9772, 0.7104], ["O", 0.1841, 0.094, 0.5364], ["O", 0.4528, 0.0807, 0.5539], ["O", 0.2454, 0.1171, 0.6181], ["Al", 0.9651, 0.5915, 0.6139], ["O", 0.6169, 0.6324, 0.9826], ["O", 0.3636, 0.4786, 0.8384], ["Al", 0.5906, 0.5894, 0.8055]]}, "structure_after_r2scan": {"lattice_angstrom": [[10.99, 0.0, 0.0], [0.0, 10.99, 0.0], [0.0, 0.0, 31.588]], "sites_fractional": [["Si", 0.0222, 0.0318, 0.4313], ["Si", 0.2329, 0.2254, 0.4316], ["Si", 0.9683, 0.4748, 0.4391], ["Si", 0.2695, 0.7688, 0.4334], ["Si", 0.468, 0.9709, 0.4298], ["Si", 0.7712, 0.2615, 0.4384], ["Si", 0.5202, 0.5291, 0.4315], ["Si", 0.7309, 0.7248, 0.443], ["Ge", 0.1203, 0.3769, 0.3951], ["Si", 0.3721, 0.1205, 0.389], ["Ge", 0.1193, 0.8722, 0.3934], ["Si", 0.3776, 0.6317, 0.3901], ["Ge", 0.6221, 0.3677, 0.3958], ["Si", 0.8772, 0.1335, 0.3908], ["Ge", 0.6279, 0.8673, 0.3953], ["Si", 0.8734, 0.6258, 0.3969], ["Si", 0.0015, 0.2527, 0.3472], ["Ge", 0.2454, 0.9964, 0.3463], ["Si", 0.9952, 0.7458, 0.3496], ["Ge", 0.2498, 0.5013, 0.3488], ["Si", 0.4992, 0.2488, 0.3484], ["Ge", 0.7505, 0.0002, 0.3493], ["Si", 0.5032, 0.7517, 0.347], ["Ge", 0.7494, 0.4995, 0.3498], ["Si", 0.1236, 0.1264, 0.3044], ["Si", 0.3764, 0.3736, 0.3044], ["Si", 0.1236, 0.6264, 0.3044], ["Si", 0.3764, 0.8736, 0.3044], ["Si", 0.6236, 0.1264, 0.3044], ["Si", 0.8764, 0.3736, 0.3044], ["Si", 0.6236, 0.6264, 0.3044], ["Si", 0.8764, 0.8736, 0.3044], ["Si", 0.9986, 0.0014, 0.2619], ["Si", 0.2514, 0.2486, 0.2619], ["Si", 0.9986, 0.5014, 0.2619], ["Si", 0.2514, 0.7486, 0.2619], ["Si", 0.4986, 0.0014, 0.2619], ["Si", 0.7514, 0.2486, 0.2619], ["Si", 0.4986, 0.5014, 0.2619], ["Si", 0.7514, 0.7486, 0.2619], ["Ge", 0.1236, 0.3736, 0.2184], ["Si", 0.3764, 0.1264, 0.2184], ["Ge", 0.1236, 0.8736, 0.2184], ["Si", 0.3764, 0.6264, 0.2184], ["Ge", 0.6236, 0.3736, 0.2184], ["Si", 0.8764, 0.1264, 0.2184], ["Ge", 0.6236, 0.8736, 0.2184], ["Si", 0.8764, 0.6264, 0.2184], ["Si", 0.9986, 0.2486, 0.174], ["Ge", 0.2514, 0.0014, 0.174], ["Si", 0.9986, 0.7486, 0.174], ["Ge", 0.2514, 0.5014, 0.174], ["Si", 0.4986, 0.2486, 0.174], ["Ge", 0.7514, 0.0014, 0.174], ["Si", 0.4986, 0.7486, 0.174], ["Ge", 0.7514, 0.5014, 0.174], ["Si", 0.1236, 0.1264, 0.1305], ["Si", 0.3764, 0.3736, 0.1305], ["Si", 0.1236, 0.6264, 0.1305], ["Si", 0.3764, 0.8736, 0.1305], ["Si", 0.6236, 0.1264, 0.1305], ["Si", 0.8764, 0.3736, 0.1305], ["Si", 0.6236, 0.6264, 0.1305], ["Si", 0.8764, 0.8736, 0.1305], ["Si", 0.9992, 0.0018, 0.0883], ["Si", 0.2534, 0.2479, 0.0868], ["Si", 0.9998, 0.4997, 0.0853], ["Si", 0.2456, 0.7573, 0.0879], ["Si", 0.4968, 0.9975, 0.0888], ["Si", 0.7502, 0.2519, 0.0872], ["Si", 0.5004, 0.4978, 0.0886], ["Si", 0.7602, 0.7449, 0.0865], ["Ge", 0.1255, 0.3699, 0.0413], ["Si", 0.3664, 0.1099, 0.0439], ["Ge", 0.0933, 0.8541, 0.0435], ["Si", 0.3849, 0.636, 0.0494], ["Ge", 0.6124, 0.3637, 0.0425], ["Si", 0.8826, 0.1346, 0.0447], ["Ge", 0.6229, 0.8665, 0.0474], ["Si", 0.8865, 0.627, 0.0373], ["Si", 0.0181, 0.231, 0.996], ["Ge", 0.2085, 0.0014, 0.0013], ["Si", 0.0192, 0.669, 0.9786], ["Ge", 0.2506, 0.5267, 0.0061], ["Si", 0.5147, 0.2045, 0.0032], ["Ge", 0.734, 0.0157, 0.0085], ["Si", 0.5213, 0.7288, 0.0021], ["Ge", 0.7217, 0.5123, 0.9994], ["Ta", 0.6489, 0.5171, 0.5911], ["Ta", 0.873, 0.16, 0.659], ["Al", 0.7792, 0.6801, 0.8495], ["O", 0.7176, 0.2647, 0.8815], ["Ta", 0.0175, 0.0899, 0.5265], ["O", 0.722, 0.1532, 0.563], ["O", 0.8589, 0.2811, 0.6193], ["O", 0.4674, 0.6604, 0.8113], ["O", 0.7694, 0.0484, 0.6357], ["O", 0.786, 0.7565, 0.8974], ["O", 0.097, 0.1723, 0.7604], ["O", 0.9518, 0.2443, 0.5344], ["O", 0.62, 0.234, 0.71], ["Al", 0.7609, 0.7558, 0.6425], ["Al", 0.3637, 0.3954, 0.6036], ["Al", 0.5504, 0.6497, 0.7052], ["Ta", 0.3261, 0.6485, 0.846], ["O", 0.7679, 0.761, 0.4912], ["O", 0.7751, 0.8344, 0.5939], ["O", 0.2627, 0.2882, 0.8939], ["Ta", 0.8003, 0.1463, 0.8552], ["O", 0.2903, 0.97, 0.7048], ["Ta", 0.5767, 0.8133, 0.7769], ["O", 0.7488, 0.1825, 0.7889], ["Ta", 0.5009, 0.0345, 0.8453], ["O", 0.4592, 0.9048, 0.8063], ["O", 0.8117, 0.0921, 0.7167], ["O", 0.5326, 0.2762, 0.5143], ["Ta", 0.0397, 0.7826, 0.8143], ["O", 0.0474, 0.7028, 0.6463], ["O", 0.1784, 0.6776, 0.8187], ["O", 0.9388, 0.8095, 0.762], ["O", 0.0238, 0.0963, 0.6468], ["O", 0.5262, 0.0368, 0.4707], ["Al", 0.6981, 0.4292, 0.8906], ["Ta", 0.52, 0.3566, 0.686], ["Ta", 0.9984, 0.4445, 0.716], ["O", 0.1265, 0.1312, 0.4495], ["O", 0.6266, 0.4316, 0.6456], ["O", 0.6762, 0.9383, 0.7496], ["O", 0.5385, 0.4222, 0.898], ["O", 0.9676, 0.9963, 0.4784], ["Ta", 0.3923, 0.3687, 0.9211], ["O", 0.3252, 0.4847, 0.9561], ["O", 0.1639, 0.6549, 0.9881], ["O", 0.4099, 0.3075, 0.6463], ["O", 0.4778, 0.5107, 0.7069], ["O", 0.3307, 0.7475, 0.8911], ["Ta", 0.9135, 0.2116, 0.769], ["O", 0.7875, 0.9387, 0.9612], ["O", 0.3904, 0.2943, 0.7345], ["O", 0.4515, 0.4887, 0.4755], ["O", 0.9977, 0.7982, 0.9519], ["Al", 0.8423, 0.9336, 0.7352], ["Ta", 0.3947, 0.3689, 0.5123], ["O", 0.8667, 0.3721, 0.4527], ["O", 0.3671, 0.8733, 0.4485], ["O", 0.5543, 0.4046, 0.7922], ["O", 0.6672, 0.0274, 0.8485], ["O", 0.6233, 0.7057, 0.6621], ["O", 0.9263, 0.0272, 0.7773], ["O", 0.4466, 0.255, 0.9602], ["O", 0.6844, 0.5498, 0.8464], ["O", 0.2077, 0.7059, 0.4758], ["Ta", 0.1433, 0.6063, 0.5195], ["O", 0.0953, 0.4454, 0.8396], ["O", 0.0084, 0.4623, 0.6575], ["O", 0.4454, 0.9672, 0.8933], ["O", 0.9396, 0.2222, 0.8291], ["O", 0.1453, 0.9096, 0.7968], ["Ta", 0.596, 0.1078, 0.5188], ["Ta", 0.2079, 0.6707, 0.6145], ["O", 0.2538, 0.4886, 0.5253], ["O", 0.2748, 0.5189, 0.62], ["O", 0.9189, 0.6353, 0.8245], ["Al", 0.8207, 0.2781, 0.5646], ["O", 0.7547, 0.4574, 0.9448], ["O", 0.0549, 0.5855, 0.5759], ["O", 0.9901, 0.8475, 0.8633], ["O", 0.3169, 0.2878, 0.5658], ["O", 0.6318, 0.6443, 0.7553], ["O", 0.2758, 0.2938, 0.8002], ["Al", 0.2187, 0.363, 0.8483], ["O", 0.9309, 0.0071, 0.566], ["O", 0.1534, 0.4215, 0.7337], ["O", 0.921, 0.3995, 0.7763], ["O", 0.5231, 0.1192, 0.7772], ["O", 0.9576, 0.6093, 0.7232], ["O", 0.0246, 0.5321, 0.4839], ["O", 0.6714, 0.9485, 0.5384], ["Al", 0.9483, 0.4705, 0.8297], ["O", 0.3013, 0.2769, 0.4747], ["O", 0.8502, 0.8291, 0.6867], ["Al", 0.2242, 0.2801, 0.7434], ["O", 0.4505, 0.1992, 0.8478], ["O", 0.2299, 0.7266, 0.5606], ["Al", 0.3669, 0.8669, 0.9289], ["O", 0.6255, 0.6206, 0.4483], ["Al", 0.3117, 0.1236, 0.5688], ["O", 0.4656, 0.8004, 0.963], ["Ta", 0.1885, 0.0647, 0.669], ["O", 0.2107, 0.2121, 0.6919], ["Al", 0.7734, 0.9988, 0.5818], ["Al", 0.6614, 0.1146, 0.7453], ["O", 0.1806, 0.7426, 0.7223], ["Ta", 0.8837, 0.8787, 0.9185], ["O", 0.3018, 0.7662, 0.6501], ["Al", 0.0823, 0.0106, 0.7621], ["O", 0.8088, 0.6058, 0.6221], ["O", 0.9611, 0.3002, 0.9554], ["O", 0.7244, 0.1838, 0.4787], ["O", 0.7481, 0.421, 0.5593], ["O", 0.881, 0.0444, 0.8924], ["Ta", 0.4528, 0.2723, 0.791], ["O", 0.2518, 0.9457, 0.9515], ["O", 0.8673, 0.4402, 0.8771], ["O", 0.917, 0.2853, 0.7089], ["O", 0.458, 0.7728, 0.7268], ["O", 0.6912, 0.7808, 0.8176], ["O", 0.9898, 0.5622, 0.9451], ["Ta", 0.02, 0.7639, 0.7057], ["Al", 0.3166, 0.8148, 0.7034], ["Al", 0.7091, 0.7913, 0.5419], ["O", 0.4871, 0.4578, 0.5739], ["O", 0.6325, 0.662, 0.5614], ["O", 0.1092, 0.1227, 0.9821], ["Al", 0.9131, 0.4336, 0.9317], ["O", 0.6221, 0.1162, 0.9855], ["O", 0.0562, 0.9502, 0.7097], ["O", 0.1803, 0.0825, 0.5403], ["O", 0.4563, 0.0807, 0.5526], ["O", 0.2729, 0.068, 0.6195], ["Al", 0.9616, 0.5708, 0.6206], ["O", 0.6132, 0.6254, 0.984], ["O", 0.3313, 0.4857, 0.8596], ["Al", 0.5908, 0.5554, 0.8014]]}, "definitions": "The barrier for holes is the channel's valence edge less the insulator's, and that for electrons is the insulator's conduction edge less the channel's. By our own rule, the glass's valence edge passes over one filled level for every 20 anions, which in oxides usually puts it 0.2 to 0.7 eV under the highest, and with nitrogen can put it further. Its conduction edge passes over up to as many empty levels that are spread over fewer than ten atoms.", "run_times": ["r²SCAN and HSE06 on the channel's crystal in our DFT code (8 atoms): 120 s on 16 vCPUs (Intel Xeon).", "melt, quench and vibrations of the glass with PET-MAD, 6 runs (108 atoms): 1,697 to 1,790 s each on 4 vCPUs (AMD EPYC).", "r²SCAN relaxation of the glass in our DFT code, 6 runs (108 atoms): 125 to 575 s each on 16 vCPUs (AMD EPYC).", "levels of the glass in our DFT code, once with HSE06 and twice with dielectric-dependent PBE0, 6 runs (108 atoms): 189 to 618 s each on 16 vCPUs (AMD EPYC, Intel Xeon).", "melt and quench of the insulator on the channel with PET-MAD, 10 runs (224 atoms): 585 to 1,493 s each on 16 vCPUs (AMD EPYC, Intel Xeon).", "r²SCAN relaxation of the stack in our DFT code, 10 runs (224 atoms): 137 to 321 s each on 16 vCPUs (AMD EPYC, Intel Xeon)."]}